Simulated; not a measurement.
{"series": "Loss of PH3 from MF4(PH3) as a neutral molecule, in the gas", "what_changes": "the central atom, M", "about": "These values are gathered from the members' own records, and the series may have further members that aren't given here. A pair of members is compared in the methods that have both. The methods disagree on it if two put it in opposite orders, each by more than any stated margin, and it's otherwise too close to tell if one is within that margin. Signs are counted likewise. A percentage is null where the mean size is within the margin. Agreement between methods doesn't show that they're right.", "quantities": [{"quantity": "the reaction's enthalpy at 298 K, in kJ/mol", "methods_and_checks": ["Single points, in Gaussian bases, on PBE0-D3(BJ) structures, with shared vibrational and spin–orbit terms. CCSD(T) is in a triple-zeta basis, with MP2's correction to quadruple zeta. A member may never have been made. The check that follows covers only the members that are marked as within it. On 25 measured binding enthalpies of neutral ligands (mostly CO on transition metals, and amines and ethers on group 13), ωB97M-V is off by a mean of 13 kJ/mol (12%), and misses the marks that were set beforehand."], "members": [{"member": "TiF4(PH3)", "ωB97M-V": 17.3, "PBE0-D3(BJ)": 21.0, "r²SCAN-D4": 20.7, "ωB97M(2)": 19.8, "CCSD(T)": 20.9}, {"member": "ZrF4(PH3)", "ωB97M-V": 35.7, "PBE0-D3(BJ)": 37.4, "r²SCAN-D4": 36.9, "ωB97M(2)": 38.2, "CCSD(T)": 37.9}, {"member": "HfF4(PH3)", "ωB97M-V": 39.3, "PBE0-D3(BJ)": 40.7, "r²SCAN-D4": 40.4, "ωB97M(2)": 42.3, "CCSD(T)": 39.2}, {"member": "SiF4(PH3)", "note": "In the lowest form found, PH3 is only loosely held, over 1.3 times the sum of the covalent radii from the centre.", "ωB97M-V": 4.0, "PBE0-D3(BJ)": 4.4, "r²SCAN-D4": 3.8, "ωB97M(2)": 2.5, "CCSD(T)": 2.1}, {"member": "GeF4(PH3)", "ωB97M-V": 7.9, "PBE0-D3(BJ)": 13.3, "r²SCAN-D4": 14.9, "ωB97M(2)": 5.7, "CCSD(T)": 0.8}, {"member": "SnF4(PH3)", "ωB97M-V": 51.8, "PBE0-D3(BJ)": 58.4, "r²SCAN-D4": 60.9, "ωB97M(2)": 52.1, "CCSD(T)": 48.8}], "agreement": {"margin": 4.0, "all methods": {"on_each_member's_sign": {"agree": 4, "disagree": 0, "too_close_to_tell": 2}, "on_each_pair's_order": {"agree": 13, "disagree": 0, "too_close_to_tell": 2}}, "PBE0-D3(BJ) against ωB97M-V": {"on_each_member's_sign": {"agree": 5, "disagree": 0, "too_close_to_tell": 1}, "on_each_pair's_order": {"agree": 13, "disagree": 0, "too_close_to_tell": 2}, "mean_difference": 3.2, "mean_absolute_difference_as_percent_of_the_mean_size": 12.3, "mean_absolute_difference_in_changes_between_members_as_percent_of_their_mean_size": 12.8}, "r²SCAN-D4 against ωB97M-V": {"on_each_member's_sign": {"agree": 5, "disagree": 0, "too_close_to_tell": 1}, "on_each_pair's_order": {"agree": 13, "disagree": 0, "too_close_to_tell": 2}, "mean_difference": 3.6, "mean_absolute_difference_as_percent_of_the_mean_size": 14.1, "mean_absolute_difference_in_changes_between_members_as_percent_of_their_mean_size": 18.9}, "ωB97M(2) against ωB97M-V": {"on_each_member's_sign": {"agree": 5, "disagree": 0, "too_close_to_tell": 1}, "on_each_pair's_order": {"agree": 13, "disagree": 0, "too_close_to_tell": 2}, "mean_difference": 0.767, "mean_absolute_difference_as_percent_of_the_mean_size": 7.7, "mean_absolute_difference_in_changes_between_members_as_percent_of_their_mean_size": 11.4}, "CCSD(T) against ωB97M-V": {"on_each_member's_sign": {"agree": 4, "disagree": 0, "too_close_to_tell": 2}, "on_each_pair's_order": {"agree": 13, "disagree": 0, "too_close_to_tell": 2}, "mean_difference": -1.05, "mean_absolute_difference_as_percent_of_the_mean_size": 11.5, "mean_absolute_difference_in_changes_between_members_as_percent_of_their_mean_size": 20.2}}}, {"quantity": "the length of the bond that breaks, in Å", "methods_and_checks": ["Relaxed in PBE0-D3(BJ), in the DFT code. On 33 measured gas-phase bond lengths, PBE0-D3(BJ) is off by a mean of 0.009 Å (0.5%), and passes the marks that were set beforehand."], "members": [{"member": "TiF4(PH3)", "PBE0-D3(BJ)": 2.892}, {"member": "ZrF4(PH3)", "PBE0-D3(BJ)": 2.994}, {"member": "HfF4(PH3)", "PBE0-D3(BJ)": 2.951}, {"member": "GeF4(PH3)", "PBE0-D3(BJ)": 2.717}, {"member": "SnF4(PH3)", "PBE0-D3(BJ)": 2.71}]}]}